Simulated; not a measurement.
{"formula": "CaRhGa2", "space_group": "Pnma", "property": "plasma frequency and Fermi velocity", "method": {"name": "r²SCAN", "program": "The DFT code and BoltzTraP2 26.3.1", "known_error": "In our tests on 28 metals, its plasma frequencies missed the measured ones by 13% in the median and were mostly too high, most of all in the magnets Fe and FeSn, at 1.7 and 2.6 times the measured."}, "notes": ["BoltzTraP2 interpolated the bands from 833 irreducible k-points. The sums over the Fermi surface are at 300 K, without spin–orbit coupling. The plasma frequency is Drude's, unscreened. All electrons are taken to have one mean free path λ, which isn't calculated. Correlations that make electrons heavier are left out."], "structure": {"cell": {"a": 7.454, "b": 6.837, "c": 5.877}, "sites": [["Ca", "4c", 0.036, 0.25, 0.1108], ["Rh", "4c", 0.3631, 0.25, 0.8486], ["Ga", "8d", 0.1585, 0.0566, 0.5885]], "relaxed_in": "r²SCAN", "starting_structure": "a calculated one from the Open Quantum Materials Database"}, "values": {"plasma_frequency_eV": 2.27, "rms_fermi_velocity_1e5_m_per_s": 3.43, "resistivity_times_mean_free_path_1e-16_ohm_m2": 34.7, "lowest_plasma_frequency_eV": 2.0, "highest_plasma_frequency_eV": 2.66, "resistivity_times_mean_free_path_along_best_axis_1e-16_ohm_m2": 27.8, "resistivity_times_mean_free_path_along_worst_axis_1e-16_ohm_m2": 41.2}, "ground_state": {"method": "r²SCAN", "program": "dft", "energy_above_hull_meV_per_atom": 0, "magnetic_order": "none"}, "notes_on_the_results": {"notes": ["The plasma frequency is 2.66 eV along a, 2.10 along c and 2.00 along b, with a root mean square of 2.27. On their own k-mesh, these sums have 0.31 states per eV and atom at the Fermi level.", "The resistivity times λ is 27.8 × 10⁻¹⁶ Ω m² along a, 38.1 along c and 41.2 along b, with a harmonic mean of 34.7."]}, "run_times": {"this_property": ["r²SCAN single point with band energies, 7 runs (16 atoms, 160 k-points): from 13 s (bands at 54 k-points) to 51 s (bands at 833 k-points) on 16 vCPUs (AMD EPYC), summing to 3.6 min.", "BoltzTraP2, band interpolation and Boltzmann transport, 4 runs (16 atoms): from 3 s (8 bands, 54 irreducible k-points) to 5 s (10 bands, 833 irreducible k-points) on 4 vCPUs (AMD EPYC), summing to 14 s.", "Together these used 58 vCPU-minutes."]}}